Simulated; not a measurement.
{"formula": "Li2Rh2P", "space_group": "P4/mbm", "property": "relaxed structure and formation energy", "method": {"name": "r²SCAN", "program": "dft", "known_error": "On compounds other than oxides and halides in our tests, it missed measured formation enthalpies by 0.06 eV per atom and volumes by 1.6% on average. Its competing phases and elements may have used any of our builds. Put on one zero, their energies agreed within 0.13 meV per atom in nine of ten, but about one magnetic run in fifty ended in another state."}, "notes": ["A learned potential took the relaxation's first steps, and DFT finished it. No distortion of lower symmetry was looked for, except any that an order of spins or orbitals brings, so the crystal may be unstable against one.", "The hull is built from a list of measured and predicted phases of these elements, in the same method. Most of those were relaxed by a learned potential and then loosely by DFT, which in a few left the potential's cell as it was.", "In our tests the cohesive energies of 22 transition metals missed by 0.4 eV per atom on average, and a compound carries its elements' errors in proportion.", "The states at the Fermi level are averaged over about 0.1 eV.", "The formation energy is relative to bcc Li, fcc Rh and black P (measured enthalpies usually start from red P or else from white P, which lies higher).", "Our list of phases has no other structure of this formula, so none was compared."], "values": {"formation_energy_eV_per_atom": -0.649, "energy_above_hull_meV_per_atom": 0, "cohesive_energy_eV_per_atom": 4.13, "band_gap_eV": 0.0, "states_at_fermi_level_per_eV_per_atom": 0.27, "unenhanced_sommerfeld_coefficient_mJ_per_K2_per_mol_of_atoms": 0.63, "density_g_per_cm3": 5.69, "volume_Å3_per_atom": 14.64, "magnetic_order": "none", "dimensions_of_bonding": 3, "is_polar": false, "nearest_neighbours_Å": {"Rh–P": 2.21, "Li–Rh": 2.61}, "neighbours": {"Li": "6 Rh (2 at 2.61 and 4 at 2.84 Å), 5 Li (1 at 2.69 and 4 at 3.10 Å) and 4 P at 3.06 Å", "Rh": "2 P at 2.21 Å (139° apart), 5 Rh (1 at 2.58 and 4 at 3.12 Å) and 6 Li (2 at 2.61 and 4 at 2.84 Å)", "P": "4 Rh at 2.21 Å and 8 Li at 3.06 Å"}, "lowest_mixture_of_other_formulas": [{"formula": "LiRh2P", "space_group": "Pnma", "share_of_atoms": 0.64, "formation_energy_eV_per_atom": -0.741, "structure_is_by_analogy": true}, {"formula": "Li3Rh2", "space_group": "P4_132", "share_of_atoms": 0.2, "formation_energy_eV_per_atom": -0.186, "structure_is_from": "our own calculations"}, {"formula": "Li3P", "space_group": "P6_3/mmc", "share_of_atoms": 0.16, "formation_energy_eV_per_atom": -0.799, "structure_is_from": "the Materials Project"}], "energy_above_that_mixture_meV_per_atom": -10}, "structure": {"cell": {"a": 5.848, "c": 4.28}, "sites": [["Li", "4g", 0.1623, 0.6623, 0], ["Rh", "4h", 0.344, 0.844, 0.5], ["P", "2b", 0, 0, 0.5]], "relaxed_in": "r²SCAN", "before_relaxation": {"source": "a calculated one from the Alexandria database", "space_group": "P4/mbm", "cell": {"a": 5.903, "c": 4.276}, "sites": [["Li", "4g", 0.1608, 0.6608, 0], ["Rh", "4h", 0.3434, 0.8434, 0.5], ["P", "2b", 0, 0, 0.5]]}}, "notes_on_the_results": {"notes": ["Through its 4 P, Li shares edges with 8 Li, and corners with 12 Li (Li–P–Li 119 to 180°). That count leaves out Rh.", "The relaxed crystal is itself among the listed phases, one from Alexandria.", "No lower state came from starting with parallel spins.", "Its electrons could fill whole bands, but these overlap the next by at least 1.48 eV."]}, "run_times": {"relaxation_and_ground_state": ["The learned potential PET-MAD, first guess at the structure, which DFT may not use (10 atoms): 12 s on 4 vCPUs (AMD EPYC).", "r²SCAN single point, 5 runs (10 atoms): from 7 s (216 k-points, light settings) to 15 s (72 k-points, spin-polarised) on 4 vCPUs (Intel Xeon), summing to 53 s.", "r²SCAN relaxation (10 atoms, 250 k-points, 5 steps): 11 s on 4 vCPUs (Intel Xeon).", "r²SCAN single point with band energies (10 atoms, 300 k-points, bands at 163 k-points): 8 s on 16 vCPUs (Intel Xeon).", "Together these used 7.2 vCPU-minutes."]}}